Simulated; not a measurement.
{"formula": "Ir2MnGa", "space_group": "Fm-3m", "property": "vacancy", "of": {"defect": "Ga vacancy", "charge": 0}, "method": {"name": "r²SCAN supercell, relaxed in a fixed cell", "program": "dft", "known_error": "In 25 pure metals the vacancy's energy was 0.3 eV from the measured one on average and up to 1.1 eV off; no alloy or metallic compound was checked, and of magnetic compounds only two oxides, whose O vacancies were 0.3 and 0.9 eV too high."}, "notes": ["It is in an antiferromagnetic supercell of 56 atoms that repeats every 9.6 Å.", "In the compound the chemical potential of Ga is at most its element's, and wherever it is lower, the vacancy costs less by as much.", "The values leave out spin–orbit coupling.", "The remaining notes are on the crystal's structure and ground state.", "r²SCAN can give a metal moments that are too large, or that the real one lacks, and can choose the wrong order."], "caution": "The crystal's structure or ground state is in some doubt; see the notes after the results.", "structure": {"cell": {"a": 6.053}, "sites": [["Ir", "8c", 0.25, 0.25, 0.25], ["Mn", "4a", 0, 0, 0], ["Ga", "4b", 0.5, 0.5, 0.5]], "relaxed_in": "r²SCAN", "starting_structure": "a calculated one from the Materials Cloud three-dimensional crystals database, as copied in the data set Massive Atomic Diversity"}, "values": {"formation_energy_with_its_atom_put_in_its_element_eV": 2.8, "the_same_with_no_atom_moved_eV": 3.05, "element_as": "α-Ga (space group Cmce)", "change_of_net_moment_muB": 0.0}, "ground_state": {"method": "r²SCAN", "program": "dft", "energy_above_hull_meV_per_atom": 0, "magnetic_order": "antiferromagnetic"}, "notes_on_the_results": {"notes": ["Relaxing moves the nearest atoms: 8 Ir by 0.07 Å inwards; 6 Mn by 0.03 Å inwards.", "A learned potential (PET-OMat) gave DFT its first guess, and found no other low minimum by pushing the atoms around this vacancy.", "The remaining notes are on the crystal's structure and ground state.", "In its magnetic order, a distortion shifts atoms by up to 0.01 Å, which is averaged out in the structure that is given."]}, "run_times": {"this_property": ["The learned potential PET-OMat, relaxations of a supercell with a vacancy (55 atoms, 1 defect position): 24 s on 16 vCPUs (AMD EPYC).", "r²SCAN relaxation in a fixed cell, 2 runs (3×3×3 k-mesh, spin-polarised): 70 s (56 atoms, 4 steps) and 73 s (55 atoms, 5 steps) on 16 vCPUs (AMD EPYC).", "r²SCAN single point, 3 runs (spin-polarised): from 14 s (8 atoms, 1,225 k-points) to 3.2 min (55 atoms, 175 k-points) on 16 vCPUs (AMD EPYC), summing to 4.2 min.", "r²SCAN single point (8 atoms, 189 k-points, spin-polarised): 9 s on 4 vCPUs (AMD EPYC).", "Together these used 1.9 vCPU-hours.", "Its runs, timed or not, include those on the perfect crystal, but not any shared ones behind its element's energy."]}}